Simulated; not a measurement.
{"formula": "CuV2S4", "space_group": "Fd-3m", "property": "sound speeds, the Debye temperature, and rough estimates of the thermal conductivity", "method": {"name": "Christoffel's equation for sound, starting from the crystal as relaxed in r²SCAN", "program": "dft", "in_general": "The elastic constants, from strained cells in the ground state's own method, give the speeds and the Debye temperature. Cahill's model gives the conductivity of a glass, and Slack's formula a rough one for the crystal, with no scattering calculated and the anharmonicity guessed from Poisson's ratio. In our test on 51 measured crystals, with r²SCAN's elastic constants, Slack's was typically off by a factor of 2.6, either way. The ground state's own program gives the stresses. Our own scripts fit the elastic constants to them, and apply the published formulas.", "caveats": ["The ground state's runs didn't search the filling of the open d or f shell, so a state of lower energy, perhaps with a gap, may have been missed."]}, "structure": {"origin_choice": 2, "cell": {"a": 9.857}, "sites": [["Cu", "8a", 0.125, 0.125, 0.125], ["V", "16d", 0.5, 0.5, 0.5], ["S", "32e", 0.2557, 0.2557, 0.2557]], "relaxed_in": "r²SCAN", "starting_structure": "a calculated one from the Materials Project"}, "values": {"longitudinal_sound_speed_of_a_polycrystal_in_km/s": null, "shear_sound_speed_of_a_polycrystal_in_km/s": null, "Debye_mean_of_the_sound_speeds_in_km/s": null, "highest_sound_speed_in_any_direction_in_km/s": null, "lowest_sound_speed_in_any_direction_in_km/s": null, "acoustic_impedance_of_a_polycrystal_in_MRayl": null, "Debye_temperature_from_the_elastic_constants_in_K": null, "least_lattice_thermal_conductivity_at_300_K_by_Cahill's_model_in_W/(m_K)": null, "lattice_thermal_conductivity_at_300_K_by_Slack's_formula_in_W/(m_K)": null}, "notes_on_the_results": {"notes": ["Sound, from the elastic constants by the DFT code's r²SCAN: not settled. A strained cell lies 1.4 meV per atom lower than it would if its stress were linear in the strain, so the stresses give no reliable elastic constants. That can happen where a strain lets an open shell's orbitals or spins settle into another state, or where the crystal is near an instability."]}, "run_times": {"this_calculation": ["r²SCAN relaxation in a fixed cell for the elastic constants, 3 runs (14 atoms, 10×10×10 k-mesh, spin-polarised): from 42 s (1 step) to 5.6 min (6 steps) on 16 vCPUs, summing to 12 min."]}}